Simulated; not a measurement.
{"series": "Ti in place of Al at the dislocations of AlP", "what_changes": "the dislocation", "about": "These values are gathered from the members' own records, and the series may have further members that aren't given here. A pair of members is compared in the methods that have both. The methods disagree on it if two put it in opposite orders, each by more than any stated margin, and it's otherwise too close to tell if one is within that margin. Signs are counted likewise. A percentage is null where the mean size is within the margin. Agreement between methods doesn't show that they're right.", "quantities": [{"quantity": "the binding energy at the best place found, with the Fermi level at mid-gap unless a note says otherwise, in eV (positive for attraction)", "methods_and_checks": ["Plane-wave PAW DFT, on periodic arrays of dislocations 1 to 4 nm apart. r²SCAN relaxed the structures, and the other methods are single points. This kind of calculation missed its small check against measurements. In Si, r²SCAN binds neutral O 44% and neutral B 90% more strongly than measured, and neutral Au 53% more weakly, though measurements average over sites. A weaker check of sites, mostly against images of nitride alloys, passed with 9 of 10: in eight cases in GaN, AlN and diamond (four from one experiment) r²SCAN puts the solute on the observed side of the core, as its size alone would, and in GaN it picks the dislocation that gathers more Al, but not the one that gathers more Mg. Binding energies in other hosts, and the charge levels, are unchecked."], "members": [{"member": "30° Shockley partial (Al core)", "note": "Its Fermi level is 55% of the way up the gap. In HSE06 the clean cell would itself take up charge at that Fermi level, so the neutral line isn't the true reference there.", "r²SCAN": 0.45, "HSE06": 0.41, "dielectric-dependent r²SCAN hybrid": 0.43}, {"member": "30° Shockley partial (P core)", "note": "In r²SCAN the clean cell would itself take up charge at that Fermi level, so the neutral line isn't the true reference there. Its record lists other doubts.", "r²SCAN": 0.51, "HSE06": 0.47, "dielectric-dependent r²SCAN hybrid": 0.5}], "agreement": {"margin": 0.03, "all methods": {"on_each_member's_sign": {"agree": 2, "disagree": 0}, "on_each_pair's_order": {"agree": 1, "disagree": 0}}, "HSE06 against r²SCAN": {"on_each_member's_sign": {"agree": 2, "disagree": 0}, "on_each_pair's_order": {"agree": 1, "disagree": 0}, "mean_difference": -0.04, "mean_absolute_difference_as_percent_of_the_mean_size": 8.3, "mean_absolute_difference_in_changes_between_members_as_percent_of_their_mean_size": 0.0}, "dielectric-dependent r²SCAN hybrid against r²SCAN": {"on_each_member's_sign": {"agree": 2, "disagree": 0}, "on_each_pair's_order": {"agree": 1, "disagree": 0}, "mean_difference": -0.015, "mean_absolute_difference_as_percent_of_the_mean_size": 3.1, "mean_absolute_difference_in_changes_between_members_as_percent_of_their_mean_size": 16.7}}}]}